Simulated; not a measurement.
{"formula": "RbInCr2O8", "space_group": "C2/m", "property": "effective masses", "method": {"name": "r²SCAN without spin–orbit coupling or phonons, as the bare bands' conductivity masses, averaged over each edge's carriers at 300 K", "program": "The DFT code and BoltzTraP2 26.3.1"}, "notes": ["A carrier's mass is the harmonic mean over directions.", "The distance to the next band is the least at one k-point, among the states within 0.1 eV of the edge.", "Coordinates of k are in the reciprocal axes of the conventional cell.", "The remaining notes are on the crystal's structure and ground state.", "In a chromate or an alkali metal's vanadate, the gap in r²SCAN can be too wide, as four were by 15 to 23% in our tests."], "caution": "Some of these results are doubtful; see the notes after them.", "structure": {"cell": {"a": 8.822, "b": 5.66, "c": 8.187, "beta": 95.96}, "sites": [["Rb", "2a", 0, 0, 0], ["In", "2c", 0, 0, 0.5], ["Cr", "4i", 0.3807, 0, 0.704], ["O", "4i", 0.2421, 0, 0.5547], ["O", "4i", 0.3181, 0, 0.8801], ["O", "8j", 0.0138, 0.2588, 0.3116]], "relaxed_in": "r²SCAN", "starting_structure": "a calculated one from the Alexandria database"}, "values": {"electron_mass_mₑ": 3.3, "electron_masses_by_direction_mₑ": {"along b": 1.9, "along a": 2.7, "normal to the ab plane": 42}, "electron_density_of_states_mass_mₑ": 6.1, "effective_density_of_conduction_states_at_300_K_per_cm3": 3.8e+20, "conduction_bottom_at": "near k = (0, 0.67, 0)", "distance_to_the_next_conduction_band_eV": 0.27, "hole_mass_mₑ": 4.2, "hole_masses_by_direction_mₑ": {"along b": 1.9, "at 10° from [10−1]": 7.0, "at 14° from [101]": 19}, "hole_density_of_states_mass_mₑ": 7.2, "effective_density_of_valence_states_at_300_K_per_cm3": 4.8e+20, "valence_top_at": "zone-boundary point k = (0, 0, 0.5)", "distance_to_the_next_valence_band_eV": 0.08}, "ground_state": {"method": "r²SCAN", "program": "dft", "energy_above_hull_meV_per_atom": 0, "magnetic_order": "none"}, "notes_on_the_results": {"on_the_method": {"known_error": "We have no test on bands as narrow as its electrons' and holes', whose masses depend strongly on the functional, and whose real carriers often hop as small polarons."}}, "run_times": {"this_property": ["r²SCAN single point with band energies, 5 runs (12 atoms, 48 k-points): from 6 s (bands at 82 k-points) to 19 s (bands at 293 k-points) on 16 vCPUs, summing to 57 s.", "BoltzTraP2, band interpolation and Boltzmann transport (12 atoms, 8 bands, 596 irreducible k-points): 7 s on 4 vCPUs (Intel Xeon).", "Together these used 16 vCPU-minutes."]}}